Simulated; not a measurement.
{"formula": "La2RhIrGe4", "space_group": "Amm2", "property": "relaxed structure and formation energy", "method": {"name": "r²SCAN", "program": "dft", "known_error": "On alloys and other crystals with few anions or none in our tests, it missed measured formation enthalpies by 0.05 eV per atom and volumes by 1.5% on average. Its competing phases and elements may have used any of our builds. Put on one zero, their energies agreed within 0.13 meV per atom in nine of ten, but about one magnetic run in fifty ended in another state."}, "notes": ["A learned potential took the relaxation's first steps, and DFT finished it. No distortion of lower symmetry was looked for, except any that an order of spins or orbitals brings, so the crystal may be unstable against one.", "The values with spin–orbit coupling rest on a further run, with no atom moved. All the others leave it out.", "The hull is built from a list of measured and predicted phases of these elements, in the same method. Most of those were relaxed by a learned potential and then loosely by DFT, which in a few left the potential's cell as it was.", "In our tests the cohesive energies of 22 transition metals missed by 0.4 eV per atom on average, and a compound carries its elements' errors in proportion.", "The states at the Fermi level are averaged over about 0.1 eV.", "A label such as La1 counts that element's sites, in the structure's order.", "The formation energy is relative to double hcp La, fcc Rh, fcc Ir and diamond Ge.", "Our list of phases has no other structure of this formula, so none was compared."], "values": {"formation_energy_eV_per_atom": -0.912, "energy_above_hull_meV_per_atom": 1, "cohesive_energy_eV_per_atom": 5.41, "band_gap_eV": 0.0, "states_at_fermi_level_per_eV_per_atom": 0.45, "unenhanced_sommerfeld_coefficient_mJ_per_K2_per_mol_of_atoms": 1.05, "density_g_per_cm3": 8.63, "volume_Å3_per_atom": 20.78, "magnetic_order": "none", "formation_energy_with_spin_orbit_eV_per_atom": -0.91, "band_gap_with_spin_orbit_eV": 0.0, "states_at_fermi_level_with_spin_orbit_per_eV_per_atom": 0.45, "dimensions_of_bonding": 3, "is_polar": true, "nearest_neighbours_Å": {"Ir–Ge": 2.41, "Rh–Ge": 2.41, "La–Ge": 3.27}, "neighbours": {"La1": "10 Ge at 3.28 to 3.39 Å and 4 Ir at 3.34 Å", "La2": "10 Ge at 3.27 to 3.39 Å and 4 Rh at 3.34 Å", "Rh": "5 Ge (1 at 2.41, 2 at 2.49 and 2 at 2.50 Å) and 4 La at 3.34 Å", "Ir": "5 Ge (1 at 2.41, 2 at 2.50 and 2 at 2.52 Å) and 4 La at 3.34 Å", "Ge1 and Ge4": "2 Ir at 2.50 to 2.52 Å, 2 Rh at 2.49 to 2.50 Å, 4 Ge at 3.10 Å and 4 La at 3.27 to 3.29 Å", "Ge2": "1 Rh at 2.41 Å, 2 Ge at 2.60 Å and 6 La (4 at 3.32 and 2 at 3.39 Å)", "Ge3": "1 Ir at 2.41 Å, 2 Ge at 2.60 Å and 6 La (4 at 3.32 and 2 at 3.39 Å)"}, "shortest_distances_of_other_pairs_Å": {"Rh–Ir": 3.92}, "lowest_mixture_of_other_formulas": [{"formula": "LaIrGe2", "space_group": "Cmcm", "share_of_atoms": 0.5, "formation_energy_eV_per_atom": -0.896, "structure_is_by_analogy": true}, {"formula": "LaRhGe2", "space_group": "Cmcm", "share_of_atoms": 0.5, "formation_energy_eV_per_atom": -0.931, "structure_is_from": "the Materials Project"}], "energy_above_that_mixture_meV_per_atom": 1}, "structure": {"cell": {"a": 4.375, "b": 4.405, "c": 17.252}, "sites": [["La", "2a", 0, 0, 0], ["La", "2b", 0.5, 0, 0.2175], ["Rh", "2a", 0, 0, 0.7895], ["Ir", "2b", 0.5, 0, 0.4284], ["Ge", "2a", 0, 0, 0.3584], ["Ge", "2a", 0, 0, 0.6497], ["Ge", "2b", 0.5, 0, 0.5679], ["Ge", "2b", 0.5, 0, 0.858]], "relaxed_in": "r²SCAN", "before_relaxation": {"source": "a calculated one from the Open Quantum Materials Database", "space_group": "Amm2", "cell": {"a": 4.404, "b": 4.408, "c": 17.339}, "sites": [["La", "2a", 0, 0, 0], ["La", "2b", 0.5, 0, 0.2166], ["Rh", "2a", 0, 0, 0.7887], ["Ir", "2b", 0.5, 0, 0.4286], ["Ge", "2a", 0, 0, 0.3578], ["Ge", "2a", 0, 0, 0.6487], ["Ge", "2b", 0.5, 0, 0.5686], ["Ge", "2b", 0.5, 0, 0.8577]]}}, "notes_on_the_results": {"notes": ["No lower state came from starting with parallel spins."]}, "run_times": {"relaxation_and_ground_state": ["The learned potential PET-MAD, first guess at the structure, which DFT may not use (8 atoms): 12 s on 4 vCPUs (AMD EPYC).", "r²SCAN single point, 5 runs (8 atoms): from 16 s (64 k-points, spin-polarised) to 33 s (512 k-points) on 4 vCPUs (AMD EPYC), summing to 1.9 min.", "r²SCAN relaxation, 2 runs (8 atoms): 14 s (280 k-points, 5 steps) and 18 s (512 k-points, 4 steps) on 16 vCPUs (AMD EPYC).", "r²SCAN single point with band energies (8 atoms, 270 k-points, bands at 238 k-points): 14 s on 16 vCPUs (AMD EPYC).", "r²SCAN single point with density of states (8 atoms, 189 k-points, 1,512-point k-mesh for the density of states): 12 s on 16 vCPUs (AMD EPYC).", "r²SCAN+SOC single point with density of states (8 atoms, 189 k-points, 1,512-point k-mesh for the density of states): 49 s on 16 vCPUs (AMD EPYC).", "Together these used 37 vCPU-minutes."]}}